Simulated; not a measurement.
{"formula": "SnCl2F2", "space_group": "P-1", "property": "relaxed structure and formation energy", "method": {"name": "r²SCAN+rVV10", "program": "dft", "known_error": "On crystals of molecules or chains in our tests, it missed measured formation enthalpies by 0.07 eV per atom and volumes by 3% on average; but in 131 F-rich crystals, r²SCAN+rVV10, mostly without a U, made every volume smaller than the measured one, by 6% on average. Its competing phases and elements may have used any of our builds. Put on one zero, their energies agreed within 0.13 meV per atom in nine of ten, but about one magnetic run in fifty ended in another state."}, "notes": ["The values with spin–orbit coupling rest on a further run, with no atom moved. All the others leave it out.", "The hull is built from a list of measured and predicted phases of these elements, in the same method. Most of those were relaxed by a learned potential and then loosely by DFT, which in a few left the potential's cell as it was.", "A label such as Cl1 counts that element's sites, in the structure's order.", "The formation energy is relative to grey Sn, Cl₂ molecules and F₂ molecules.", "The gap of a halide in r²SCAN+rVV10 is typically 25 to 35% too narrow, by our tests."], "structure": {"cell": {"a": 5.14, "b": 5.654, "c": 8.382, "alpha": 105.49, "beta": 103.62, "gamma": 99.46}, "sites": [["Sn", "2i", 0.1819, 0.4262, 0.3573], ["Cl", "2i", 0.1317, 0.9439, 0.8158], ["Cl", "2i", 0.3227, 0.6077, 0.1682], ["F", "2i", 0.0837, 0.3566, 0.5748], ["F", "2i", 0.5166, 0.2837, 0.4356]], "relaxed_in": "r²SCAN+rVV10", "before_relaxation": {"source": "a calculated one from the Alexandria database", "space_group": "P-1", "cell": {"a": 5.496, "b": 6.316, "c": 8.016, "alpha": 103.55, "beta": 102.34, "gamma": 105.96}, "sites": [["Sn", "2i", 0.1847, 0.4327, 0.3589], ["Cl", "2i", 0.1256, 0.9257, 0.8105], ["Cl", "2i", 0.3271, 0.6154, 0.1617], ["F", "2i", 0.0716, 0.3801, 0.5898], ["F", "2i", 0.4964, 0.3022, 0.4265]]}}, "values": {"formation_energy_eV_per_atom": -1.937, "energy_above_hull_meV_per_atom": 37, "cohesive_energy_eV_per_atom": 3.51, "band_gap_eV": 3.08, "gap_is_direct": false, "least_direct_gap_eV": 3.1, "density_g_per_cm3": 3.42, "volume_Å3_per_atom": 22.13, "magnetic_order": "none", "formation_energy_with_spin_orbit_eV_per_atom": -1.932, "band_gap_with_spin_orbit_eV": 3.09, "least_direct_gap_with_spin_orbit_eV": 3.1, "dimensions_of_bonding": 1, "is_polar": false, "nearest_neighbours_Å": {"Sn–F": 2.06, "Sn–Cl": 2.29}, "neighbours": {"Sn": "4 F (2 at 2.06 and 2 at 2.12 Å) and 2 Cl at 2.29 Å", "Cl1": "1 Sn at 2.29 Å", "Cl2": "1 Sn at 2.29 Å", "F1": "2 Sn at 2.06 and 2.12 Å (108° apart)", "F2": "2 Sn at 2.06 and 2.12 Å (108° apart)"}, "shortest_distances_of_other_pairs_Å": {"Sn–Sn": 3.39}, "lowest_mixture_of_other_formulas": [{"formula": "SnClF3", "space_group": "P4/nmm", "share_of_atoms": 0.5, "formation_energy_eV_per_atom": -2.316, "structure_is_from": "our own calculations"}, {"formula": "SnCl3F", "space_group": "P6_3/m", "share_of_atoms": 0.5, "formation_energy_eV_per_atom": -1.575, "structure_is_from": "our own calculations"}], "energy_above_that_mixture_meV_per_atom": 9}, "notes_on_the_results": {"notes": ["DFT reaches this structure both by itself and after a learned potential has taken the relaxation's first steps. No distortion of lower symmetry was looked for, except any that an order of spins or orbitals brings, so the crystal may be unstable against one.", "Through its 2 Cl and 4 F, Sn shares edges with 2 Sn.", "The strongest bonds, judged by their lengths, form chains, and the shortest contact between those is Cl–Cl at 3.41 Å.", "The crystal lies 37 meV per atom above another structure of this formula, one from our own calculations in space group C2/m. That structure has a formation energy of −1.974 eV per atom and 21.3 Å³ per atom, and is listed with 10 atoms in its primitive cell. On its own mesh of k-points, that structure's gap is 3.2 eV in r²SCAN+rVV10.", "No moments survive from a start with parallel spins.", "The band gap is indirect, from the zone-boundary point k = (0, 0, 0.5) to Γ. The least direct gap lies at Γ. Here k is in the reciprocal axes of the conventional cell."]}, "run_times": {"relaxation_and_ground_state": ["The learned potential PET-MAD, first guess at the structure, which DFT may not use (10 atoms): 20 s on 4 vCPUs (AMD EPYC).", "r²SCAN+rVV10 single point, 2 runs (10 atoms, 48 k-points, spin-polarised): 8 to 9 s each on 16 vCPUs (Intel Xeon).", "r²SCAN+rVV10 single point (10 atoms, 36 k-points): 10 s on 4 vCPUs (Intel Xeon).", "r²SCAN+rVV10 relaxation, 5 runs (10 atoms): from 4 s (30 k-points, 2 steps) to 26 s (48 k-points, 14 steps) on 16 vCPUs (Intel Xeon), summing to 64 s.", "r²SCAN+rVV10 single point with band energies (10 atoms, 48 k-points, bands at 152 k-points): 14 s on 16 vCPUs (Intel Xeon).", "r²SCAN+rVV10 single point with band energies (10 atoms, 48 k-points, bands at 14 k-points): 9 s on 4 vCPUs (AMD EPYC).", "r²SCAN+rVV10+SOC single point with band energies (10 atoms, 36 k-points, bands at 12 k-points): 11 s on 16 vCPUs (Intel Xeon).", "Together these used 31 vCPU-minutes."]}}